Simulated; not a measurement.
{"formula": "C14H13N5O2S", "space_group": "P-1", "property": "band gap", "method": {"name": "HSE06, without phonons or spin–orbit coupling, but for the values that name the coupling", "program": "dft", "known_error": ""}, "notes": ["HSE06's band edges were sought on its k-mesh, at points where the ground state's bands lie at or near their edges, and where its own levels pointed to a narrower gap. So a place that symmetry doesn't fix is usually taken from those bands, and is only rough.", "Coordinates of k are in the reciprocal axes of the conventional cell."], "structure": {"cell": {"a": 7.653, "b": 8.767, "c": 11.33, "alpha": 68.47, "beta": 85.52, "gamma": 73.81}, "sites": [["C", "2i", 0.0077, 0.2596, 0.351], ["C", "2i", 0.0427, 0.7934, 0.8332], ["C", "2i", 0.0821, 0.0476, 0.2097], ["C", "2i", 0.0819, 0.6868, 0.7638], ["C", "2i", 0.138, 0.1011, 0.3963], ["C", "2i", 0.1738, 0.9952, 0.3248], ["C", "2i", 0.2265, 0.0577, 0.5197], ["C", "2i", 0.253, 0.1322, 0.6907], ["C", "2i", 0.2706, 0.214, 0.9044], ["C", "2i", 0.3599, 0.5068, 0.3746], ["C", "2i", 0.421, 0.874, 0.7011], ["C", "2i", 0.4628, 0.2884, 0.2623], ["C", "2i", 0.4663, 0.3426, 0.364], ["C", "2i", 0.4653, 0.2221, 0.9074], ["H", "2i", 0.0217, 0.6606, 0.5925], ["H", "2i", 0.1063, 0.9666, 0.1542], ["H", "2i", 0.1847, 0.5667, 0.7989], ["H", "2i", 0.1827, 0.2935, 0.9525], ["H", "2i", 0.2674, 0.5816, 0.2927], ["H", "2i", 0.2725, 0.8726, 0.3599], ["H", "2i", 0.2802, 0.4841, 0.4607], ["H", "2i", 0.2567, 0.085, 0.9496], ["H", "2i", 0.3839, 0.3574, 0.1749], ["H", "2i", 0.45, 0.5811, 0.3806], ["H", "2i", 0.4754, 0.3531, 0.8674], ["H", "2i", 0.4471, 0.8506, 0.1453], ["H", "2i", 0.484, 0.8324, -0.0057], ["O", "2i", 0.1277, 0.8371, 0.0065], ["O", "2i", 0.2207, 0.5824, 1.0014], ["N", "2i", 0.1378, 0.7339, 0.9555], ["N", "2i", 0.1794, 0.17, 0.5755], ["N", "2i", 0.3519, 0.9073, 0.5795], ["N", "2i", 0.371, 0.9895, 0.7573], ["N", "2i", 0.4216, 0.7743, 0.5401], ["S", "2i", 0.1657, 0.2976, 0.7473]], "relaxed_in": "r²SCAN+rVV10", "starting_structure": "a measured one from the Crystallography Open Database"}, "values": {"band_gap_eV": 2.28, "gap_type": "indirect", "valence_top_at": "zone-boundary point k = (0.5, 0.5, 0.5)", "conduction_bottom_at": "near k = (−0.38, 0.17, 0.25)", "least_direct_gap_eV": 2.31, "least_direct_gap_at": "zone-boundary point k = (0.5, 0.5, 0.5)", "band_gap_with_spin_orbit_eV": 2.28}, "ground_state": {"method": "r²SCAN+rVV10", "program": "dft", "energy_above_hull_meV_per_atom": 316, "band_gap_eV": 1.56, "magnetic_order": "none"}, "notes_on_the_results": {"notes": ["At their nearest, the two edges' k-points lie 0.30 Å⁻¹ apart.", "Spin–orbit coupling doesn't change the gap in r²SCAN on this structure, and so is taken not to change HSE06's."]}, "run_times": {"this_property": ["HSE06 single point with band energies (70 atoms, 18 k-points, bands at 9 k-points): 89 s on 32 vCPUs (Intel Xeon).", "r²SCAN single point, 2 runs (70 atoms): 7 s (18 k-points) and 40 s (60 k-points) on 16 vCPUs.", "r²SCAN single point with band energies, 2 runs (70 atoms, 18 k-points): 37 s (bands at 53 k-points) and 47 s (bands at 95 k-points) on 16 vCPUs (Intel Xeon).", "r²SCAN+SOC single point with band energies (70 atoms, 18 k-points, with a search for the band edges over many further k-points): 42 s on 16 vCPUs (Intel Xeon).", "Together these used 94 vCPU-minutes.", "Of these, the runs added for a study of the band edges with spin–orbit coupling (methods run: r²SCAN, r²SCAN+SOC) used 46 vCPU-minutes.", "A calculation may also rest on runs that weren't added for it."]}}